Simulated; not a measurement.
{"formula": "CrFeGe", "space_group": "P-3m1", "property": "band gap", "method": {"name": "HSE06, without phonons or spin–orbit coupling", "program": "dft", "known_error": "In our tests HSE06 closed several narrow gaps, of up to 0.3 eV, and an optical one of 0.75 eV. A zero can also be false where the real crystal has a lower symmetry."}, "notes": ["The remaining notes are on the crystal's structure and ground state.", "r²SCAN puts the magnetic metals Cr, Fe and Co too low in energy beside many of their compounds, so one that has been made can seem unstable, most of all where that element is among its competing phases.", "r²SCAN can give a metal moments that are too large, or that the real one lacks, and can choose the wrong order.", "r²SCAN's large moments on Cr made several metals' volumes over 5% too large in our tests."], "structure": {"cell": {"a": 4.147, "c": 5.168}, "sites": [["Cr", "1a", 0, 0, 0], ["Cr", "1b", 0, 0, 0.5], ["Fe", "2d", "1/3", "2/3", 0.21], ["Ge", "2d", "1/3", "2/3", 0.7394]], "relaxed_in": "r²SCAN", "starting_structure": "a calculated one from the Alexandria database"}, "values": {"band_gap_eV": 0.0}, "ground_state": {"method": "r²SCAN", "program": "dft", "energy_above_hull_meV_per_atom": 62, "band_gap_eV": 0.0, "magnetic_order": "ferrimagnetic"}, "notes_on_the_results": {"notes": ["Neither spin has a gap at the Fermi level in HSE06."]}, "run_times": {"this_property": ["HSE06 single point with band energies (6 atoms, 243 k-points, bands at 9 k-points, spin-polarised): 34 s on 16 vCPUs (AMD EPYC).", "HSE06 single point (6 atoms, 243 k-points, spin-polarised): 23 s on 16 vCPUs (Intel Xeon).", "Together these used 15 vCPU-minutes."]}}